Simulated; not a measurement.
{"formula": "WC", "space_group": "P-6m2", "property": "relaxed structure and ground state", "method": {"name": "SCAN", "program": "VASP 6.6.1", "in_general": "The crystal is relaxed with density functional theory in VASP, a plane-wave PAW code, using SCAN, a meta-GGA functional, with spin. DFT starts from a learned potential's guess (PET-MAD or PET-OMat) where that lies near the starting structure, and from the starting structure too where the guess goes far. A few collinear magnetic orders are tried wherever a moment survives, and the relaxation keeps the starting symmetry unless such an order lowers it. All this is at 0 K, for perfectly ordered crystals, without zero-point energy, spin–orbit coupling, a Hubbard U or long-range dispersion forces. VASP gives the energies, forces and stresses, and our own optimiser moves the atoms and the cell, with the stress corrected for the finite cutoff."}, "values": {"volume_Å3_per_atom": 10.27, "density_g_per_cm3": 15.83, "formation_energy_eV_per_atom": -0.076, "band_gap_eV": 0.0, "magnetic_order": "none"}, "structure": {"cell": {"a": 2.898, "c": 2.826}, "sites": [["W", "1a", 0, 0, 0], ["C", "1d", "1/3", "2/3", 0.5]], "relaxed_in": "SCAN", "starting_structure": "a measured one from the Crystallography Open Database", "before_relaxation": {"space_group": "P-6m2", "cell": {"a": 2.906, "c": 2.838}, "sites": [["W", "1a", 0, 0, 0], ["C", "1d", "1/3", "2/3", 0.5]]}}, "measured": ["Measured at 300 K: a = 2.906 Å and c = 2.838 Å (Litasov et al., Journal of Applied Physics, 2010; COD 1501516). The relaxed volume is 1.0% smaller."], "notes_on_the_results": {"notes": ["Relaxed WC: space group P-6m2, 2 atoms in the primitive cell, 10.27 Å³ per atom, 15.83 g/cm³", "Neighbours: W has 6 C at 2.19 Å and 8 W (2 at 2.83 and 6 at 2.90 Å) [WC₆ trigonal prism]. C has 6 W at 2.19 Å.", "Formation energy: −0.076 eV per atom, from bcc W (space group Im-3m) and graphite (space group P6_3/mmc).", "Magnetism: no moments. No lower state came from starting with parallel spins.", "Band gap (SCAN): none, so it is a metal. Its electrons could fill whole bands, but these overlap the next by at least 1.37 eV. The density of states at the Fermi level, averaged over about 0.1 eV, is 0.14 per eV per atom."]}, "run_times": {"this_calculation": ["VASP, SCAN single point, 3 runs (2 atoms, light settings): from 23 s (7×7×7 k-mesh, spin-polarised) to 45 s (13×13×13 k-mesh, spin-polarised) on 4 vCPUs (AMD EPYC), summing to 91 s.", "The learned potential PET-OMat, finite-difference Hessian to precondition DFT's relaxation, 2 runs (2 atoms): 7 to 9 s each on 4 vCPUs (AMD EPYC).", "VASP, SCAN relaxation, 2 runs (2 atoms): 75 s (14×14×14 k-mesh, 3 steps) and 85 s (6,156 k-points, 2 steps) on 4 vCPUs (AMD EPYC).", "VASP, SCAN single point with band energies (2 atoms, 14×14×14 k-mesh, bands at 384 k-points): 87 s on 4 vCPUs (AMD EPYC).", "Together these used 24 vCPU-minutes."]}}